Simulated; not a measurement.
{"formula": "BiScTe3", "space_group": "R3m", "property": "point defect", "of": {"defect": "Te on Bi's site"}, "method": {"name": "r²SCAN+rVV10 supercell at one k-point, searched from several starting structures in PBEsol, corrected for its size, and set against HSE06's band edges", "program": "VASP 6.6.1, with our DFT code for the band edges and the permittivity, and pydefect 0.10.1 for the correction", "known_error": "This sort of defect wasn't checked systematically, but donors' levels deeper than 0.1 eV were 0.4 eV from measured ones on average, and anion vacancies' 0.6 eV; formation energies were 0.5 eV off for Schottky and Frenkel pairs, nearly all in halides, and a like calculation of neutral oxygen vacancies was 0.8 eV off."}, "notes": ["Charges from +1 to −3 were calculated, in a supercell of 50 atoms whose images lie 11.2 Å apart. There, at one mean-value k-point, away from Γ, VASP relaxed 21 defect structures with PBEsol, and then, with r²SCAN+rVV10, the best at each charge that the defect held. A relaxation stops, often at its first step in the second functional, once it is predicted to gain under 4 meV more in the first or 8 meV in the second, and that gain is counted. One that runs out of steps may have up to 50 meV left. The size correction (after Kumagai and Oba) uses a static permittivity of 17 to 43 by axis.", "The remaining notes are on the crystal's structure and ground state.", "Without spin–orbit coupling, the gap in r²SCAN+rVV10 of a compound of Pb, Bi or Po can be far wider than the real one, as it is in PbTe and Bi₂Te₃.", "With spin–orbit coupling a gap in r²SCAN+rVV10 is usually too narrow, so it needn't be nearer the real one than the gap without."], "caution": "Some of these results are doubtful; see the notes after them.", "values": {"host_band_gap_eV": 1.29, "stable_charges": [1, 0, -1, -3], "further_charges_may_be_stable": true, "transition_levels": [{"charges": "+1/0", "above_valence_band_eV": 0.38, "below_conduction_band_eV": 0.91}, {"charges": "0/-1", "above_valence_band_eV": 0.57, "below_conduction_band_eV": 0.72}, {"charges": "-1/-3", "above_valence_band_eV": 0.6, "below_conduction_band_eV": 0.68}], "formation_energy_with_fermi_level_at_valence_band_top_eV": {"+1": 0.45, "0": 0.83, "-1": 1.4, "-2": 2.05, "-3": 2.61}, "formation_energy_with_fermi_level_in_mid_gap_eV": 0.68, "growth_for_these_energies": {"favours_the_defect": "most", "chemical_potentials_from_elements_at_0_K_eV": {"Te": 0.0, "Bi": -0.67}, "in_equilibrium_with": ["the phases into which the crystal would decompose, in its place", "elemental Te", "solid Bi₂Te₃ from the Materials Project"]}, "opposite_growth": {"chemical_potentials_from_elements_at_0_K_eV": {"Te": -0.42, "Bi": -0.04}, "in_equilibrium_with": ["the phases into which the crystal would decompose, in its place", "solid Bi₂Te₃ from the Materials Project", "solid Bi₄Te₃ from the Materials Project"], "adds_to_formation_energy_eV": 1.05}, "unpaired_electrons": {"+1": 0, "0": 1, "-1": 0, "-3": 0}, "capture_of_a_carrier": {"charge_before": -2, "captures": "hole", "zero_phonon_line_eV": 0.65, "relaxation_energy_eV": 0.33, "mean_phonon_energy_meV": 9, "huang_rhys_factor": 37.1, "classical_barrier_to_nonradiative_capture_eV": 0.07, "emission_peak_if_radiative_eV": 0.32, "emission_width_at_300_K_eV": 0.31}}, "structure": {"cell": {"a": 4.248, "c": 30.965}, "sites": [["Bi", "3a", 0, 0, 0], ["Sc", "3a", 0, 0, 0.2038], ["Te", "3a", 0, 0, 0.3895], ["Te", "3a", 0, 0, 0.5946], ["Te", "3a", 0, 0, 0.8221]], "relaxed_in": "r²SCAN+rVV10", "starting_structure": "a calculated one, made by putting other elements into a structure from the Materials Project or the Crystallography Open Database and relaxing it with the learned potential PET-OMat"}, "ground_state": {"method": "r²SCAN+rVV10", "program": "our DFT code", "energy_above_hull_meV_per_atom": 23, "magnetic_order": "none"}, "notes_on_the_results": {"notes": ["Aligned by the mean electrostatic potential, HSE06's valence-band top lies 0.11 eV below r²SCAN+rVV10's, and its conduction-band bottom 0.17 eV above r²SCAN+rVV10's, whose gap is 1.01 eV with the supercell's settings. Spin–orbit coupling is left out, and may narrow that gap by up to about 1 eV. Unless it is said below, a deep level stays put while those edges move, so its depth changes by that edge's shift.", "The level (−1/−3) takes more than one electron at once, but there the charge −2 lies 0.05 eV higher, so near that a negative U isn't shown.", "At a charge of +1, it has 6 Te at 2.90 to 3.32 Å, where Bi had 6 Te at 3.01 to 3.32 Å. At a charge of 0, with one unpaired electron and 66% of the atoms' spin on two Te, it has 6 Te at 2.84 to 3.51 Å, where Bi had 6 Te at 3.01 to 3.32 Å. At a charge of −1, it has 3 Te at 2.83 to 3.52 Å, where Bi had 6 Te at 3.01 to 3.32 Å (of which 3 Te are now 3.64 to 3.86 Å away), and lies 0.7 Å off the site. At a charge of −3, it has 3 Te at 2.89 to 3.44 Å and 1 Bi at 3.00 Å, where Bi had 6 Te at 3.01 to 3.32 Å (of which 3 Te are now 3.97 to 4.67 Å away), and lies 1.5 Å off the site, and one Te atom has moved 1.1 Å away from the defect's site.", "These energies put the crystal 23 meV per atom above its competing phases of other formulas, which is within the functional's error, so it is taken as level with them, which narrows the chemical potentials' range or fixes them.", "At a charge of −2 the defect can capture a hole from the valence-band top, which frees 0.65 eV. The atoms then move, by 8.5 amu^½ Å in mass-weighted distance, and give 0.33 eV to phonons, so the emission peaks at 0.32 eV. Of that relaxation, 0.04 eV is the correction for the cell's size, mostly for the ions' polarisation beyond it. The motion and its forces are only those within the cell. By the forces that set off that motion, the phonons' mean energy is 9 meV, and so the Huang–Rhys factor is 37. That makes the band 0.13 eV wide at half its height in the cold, and 0.31 eV at 300 K. The two states' parabolas cross 0.07 eV up, which is the classical barrier to capture without light. Any error in HSE06's gap passes into these energies. This capture is at the level (−1/−2), 0.65 eV above the valence-band top and 0.64 eV below the conduction-band bottom. That isn't among the levels above, since the state at a charge of −2 misses being stable by 0.05 eV where it comes nearest. In that state, with one unpaired electron and 57% of the atoms' spin on two Te, it has 2 Te at 2.87 to 2.99 Å and 1 Bi at 3.11 Å, where Bi had 6 Te at 3.01 to 3.32 Å (of which 4 Te are now 3.54 to 4.27 Å away), and lies 1.1 Å off the site, and one Te atom has moved 0.8 Å away from the defect's site. Stiff modes rule the phonons' mean energy, so the Huang–Rhys factor is a lower bound. In our tests in GaN, this method's emission peaks were 0.15 to 0.9 eV too low.", "Not every starting structure settled in the search for a distortion that traps a hole at a charge of −1, so a lower state at a charge of 0 may have been missed.", "With the Fermi level less than 0.42 eV below the conduction-band bottom its energy is below zero, so it would form until it had pushed the Fermi level back.", "The charge 0 is stable by only 0.10 eV, which is within this method's error, so it may not be stable at all. Only the nearest neighbours are listed, so longer bonds may be left out."]}, "run_times": {"this_property": ["Our DFT code, r²SCAN single point, 2 runs (5 atoms): 5 s (64 k-points) and 17 s (338 k-points) on 4 vCPUs (Intel Xeon).", "Our DFT code, r²SCAN single point with band energies, 5 runs (5 atoms): from 4 s (121 k-points, bands at 4 k-points) to 8 s (64 k-points, bands at 49 k-points) on 4 vCPUs, summing to 30 s.", "Our DFT code, HSE06 single point with band energies (5 atoms, 100 k-points, bands at 3 k-points): 93 s on 16 vCPUs (AMD EPYC).", "Our DFT code, r²SCAN DFPT Γ-point phonons, permittivity and Born charges with their ground state (5 atoms, 169 k-points, further k-points of its own for the field's response): 38 s on 16 vCPUs (AMD EPYC).", "pydefect, finite-size charge corrections, 24 runs: 2 to 3 s each on 4 vCPUs, summing to 62 s.", "Its runs, timed or not, include those on the perfect crystal, and any on an element, but not those behind its hull of competing phases."]}}